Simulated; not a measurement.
{"formula": "MgAl2Te3Se", "space_group": "P1", "property": "dielectric response", "method": {"name": "r²SCAN perturbation theory for the field, and r²SCAN+rVV10 finite displacements for the vibrations, at 0 K", "program": "dft", "known_error": "In our tests against measurements, in r²SCAN, electronic permittivities of main-group and closed-shell compounds were typically 4% too high (65 crystals), and static ones under 20 were 4% off (85, mostly measured at room temperature)."}, "notes": ["The indices and the reflectance, at normal incidence, hold well below the gap and above the vibrations, and the polarisability is by Clausius and Mossotti's relation. A single permittivity is a mean over directions, and the single index and the reflectance follow from the mean electronic permittivity. The principal indices are listed lowest first, and the birefringence is their spread.", "Tensors have x along a and y in the plane of a and b, and a Born tensor is that of the atom at its site's listed position, with a row for each direction of the field. An element's sites are numbered in the structure's order.", "The listed frequencies are harmonic, at Γ and transverse, with each degenerate set given once. Stability away from Γ wasn't calculated.", "The static permittivity is for a cell that keeps its shape, so it leaves out any part from a piezoelectric strain.", "The values leave out spin–orbit coupling.", "The remaining notes are on the crystal's structure and ground state.", "The gap in r²SCAN+rVV10 is typically 20 to 30% too narrow, by our tests.", "With spin–orbit coupling a gap in r²SCAN+rVV10 is usually too narrow, so it needn't be nearer the real one than the gap without."], "structure": {"cell": {"a": 6.065, "b": 6.126, "c": 7.12, "alpha": 115.15, "beta": 113.92, "gamma": 90.99}, "sites": [["Mg", "1a", 0, 0, 0], ["Al", "1a", 0.5259, 0.5261, 0.0039], ["Al", "1a", 0.7603, 0.286, 0.5198], ["Te", "1a", 0.1463, 0.1438, 0.7357], ["Te", "1a", 0.4037, 0.8854, 0.2825], ["Te", "1a", 0.9043, 0.4293, 0.2813], ["Se", "1a", 0.6249, 0.6222, 0.7473]], "relaxed_in": "r²SCAN+rVV10", "starting_structure": "a calculated one from the Open Quantum Materials Database"}, "values": {"static_permittivity": 8.34, "electronic_permittivity": 6.04, "ionic_permittivity": 2.3, "refractive_index": 2.46, "principal_refractive_indices": [2.434, 2.451, 2.486], "birefringence": 0.051, "reflectance_below_the_gap": 0.178, "electronic_polarisability_Å3_per_formula_unit": 31.9, "static_permittivity_tensor": [[8.25, -0.11, 0.05], [-0.11, 8.18, -0.02], [0.05, -0.02, 8.6]], "electronic_permittivity_tensor": [[6.01, 0.01, -0.01], [0.01, 5.95, 0.07], [-0.01, 0.07, 6.16]], "born_charges_e": [{"site": "Mg", "mean": 2.02, "tensor": [[2.08, -0.3, -0.03], [0.28, 2.19, 0], [-0.04, -0.05, 1.8]]}, {"site": "Al1", "mean": 2.43, "tensor": [[2.41, 0.5, -0.02], [-0.56, 2.31, 0.03], [0.09, 0.04, 2.58]]}, {"site": "Al2", "mean": 2.4, "tensor": [[2.28, -0.32, 0.01], [0.34, 2.3, -0.04], [0.01, 0.02, 2.6]]}, {"site": "Te1", "mean": -1.61, "tensor": [[-1.78, -0.28, -0.4], [-0.32, -1.45, 0.24], [-0.47, 0.33, -1.61]]}, {"site": "Te2", "mean": -1.6, "tensor": [[-1.44, 0.32, -0.44], [0.29, -1.75, -0.47], [-0.4, -0.42, -1.62]]}, {"site": "Te3", "mean": -1.62, "tensor": [[-1.43, 0.36, 0.27], [0.28, -1.77, 0.51], [0.22, 0.4, -1.66]]}, {"site": "Se", "mean": -2.02, "tensor": [[-2.13, -0.28, 0.61], [-0.31, -1.84, -0.28], [0.6, -0.31, -2.08]]}], "infrared_active_frequencies_cm-1": [63, 69, 90, 94, 100, 102, 111, 143, 164, 237, 244, 264, 277, 296, 309, 331, 335, 352], "permittivity_that_each_adds": [0.04, 0.08, 0.01, 0.02, 0.0, 0.03, 0.04, 0.0, 0.0, 0.27, 0.27, 0.27, 0.36, 0.29, 0.17, 0.18, 0.2, 0.06], "other_optical_frequencies_cm-1": [], "highest_polar_longitudinal_frequency_cm-1": 364}, "ground_state": {"method": "r²SCAN+rVV10", "program": "dft", "energy_above_hull_meV_per_atom": 10, "magnetic_order": "none"}, "notes_on_the_results": {"notes": ["Of the 2.30 that the ions add to the mean permittivity, 0.36 comes from the vibration at 277 cm⁻¹ (kinetic energy 77% Al and 15% Te), 0.29 from that at 296 cm⁻¹ (84% Al and 13% Te) and 0.27 from that at 237 cm⁻¹ (81% Mg and 16% Te). The polar vibrations' mean frequency, weighted by what each adds and taken over inverse squares, is 203 cm⁻¹. That leaves out those under 69 cm⁻¹, which together add only 0.04.", "The lowest optical vibration's kinetic energy is 80% Te, and the highest one's 87% Al."]}, "run_times": {"this_property": ["r²SCAN+rVV10 finite-difference Γ-point phonons with their ground state (7 atoms, 96 k-points): 2.2 min on 16 vCPUs (AMD EPYC).", "r²SCAN DFPT permittivity and Born charges with their ground state (7 atoms, 96 k-points, further k-points of its own for the field's response): 24 s on 16 vCPUs (AMD EPYC).", "Together these used 41 vCPU-minutes."]}}